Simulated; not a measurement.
{"formula": "MoTe2", "space_group": "R3m", "property": "point defect", "of": {"defect": "interstitial H"}, "method": {"name": "HSE06 supercell at one k-point, with the atoms held where r²SCAN+rVV10 left them after a search in PBEsol, and corrected for its size", "program": "VASP 6.6.1, with our DFT code for the band gap and the permittivities, and pydefect 0.10.1 for the correction", "known_error": "Hydrogen's levels were 0.09 eV from measured ones on average in eight semiconductors."}, "notes": ["Charges from +1 to −3 were calculated, in a supercell of 48 atoms whose images lie 10.8 Å apart. There, at one mean-value k-point, away from Γ, VASP relaxed 24 defect structures with PBEsol, and then, with r²SCAN+rVV10, the best at each charge that the defect held. A relaxation stops, often at its first step in the second functional, once it is predicted to gain under 4 meV more in the first or 8 meV in the second, and that gain is counted. One that runs out of steps may have up to 50 meV left. The size correction (after Kumagai and Oba) uses a static permittivity of 9 to 20 by axis.", "Only its likeliest places were calculated, so a lower one may have been missed. Only the nearest neighbours are listed, so longer bonds may be left out.", "The remaining notes are on the crystal's structure and ground state.", "Without spin–orbit coupling, a narrow gap in r²SCAN+rVV10 of a compound of Sb, Te, Hg or Tl can be too wide as well as too narrow."], "caution": "Some of these results are doubtful; see the notes after them.", "structure": {"cell": {"a": 3.546, "c": 21.336}, "sites": [["Mo", "3a", 0, 0, 0], ["Te", "3a", 0, 0, 0.2494], ["Te", "3a", 0, 0, 0.4174]], "relaxed_in": "r²SCAN+rVV10", "starting_structure": "a calculated one from the Alexandria database"}, "values": {"host_band_gap_eV": 1.25, "stable_charges": [1, 0], "transition_levels": [{"charges": "+1/0", "above_valence_band_eV": null, "below_conduction_band_eV": null}]}, "ground_state": {"method": "r²SCAN+rVV10", "program": "our DFT code", "energy_above_hull_meV_per_atom": 0, "magnetic_order": "none"}, "notes_on_the_results": {"notes": ["VASP then ran HSE06 on three of the defect's structures and on the perfect cell, with the atoms held. Those are the states that were stable in r²SCAN or might become so, and the hybrid hasn't tested any other charge. The valence-band top is the perfect cell's highest level, moved by r²SCAN's step from its k-point to the true top, and the gap of 1.2 eV is HSE06's by our DFT code. These values leave out spin–orbit coupling, which narrows the ground state's gap by 0.02 eV.", "A carrier is widely spread in the hybrid. In so small a cell its exchange with itself and the size correction then make its level too deep, so that isn't settled.", "As the Fermi level rises through the gap, the defect's charge goes from +1 to 0. (+1/0) isn't settled, and came out 1.00 eV above the valence-band top and 0.25 eV below the conduction-band bottom. No negative state was found to be stable in the gap (though the crossing (0/−3) lies only 0.10 eV inside the conduction band).", "Counting from the valence-band top, the study from r²SCAN+rVV10's energies, in the same gap, has (+1/0) shallow, about 0.033 eV from the conduction-band bottom by a hydrogen-like model.", "At a charge of +1, it has 3 Mo at 2.00 Å. At a charge of 0, with one unpaired electron and 74% of the atoms' spin on eight Mo, it has 3 Mo at 1.98 Å.", "At a charge of 0 a carrier has a wide orbital, which in so small a cell gains up to 0.11 eV too much by exchange with itself, so it may be bound that much less."]}, "run_times": {"this_property": ["Our DFT code, r²SCAN single point, 2 runs (3 atoms): 6 s (196 k-points) and 7 s (578 k-points) on 4 vCPUs (AMD EPYC).", "Our DFT code, r²SCAN single point with band energies, 3 runs (3 atoms): from 7 s (196 k-points, bands at 95 k-points) to 7 s (256 k-points, bands at 4 k-points) on 4 vCPUs (AMD EPYC), summing to 21 s.", "Our DFT code, HSE06 single point with band energies (3 atoms, 256 k-points, bands at 4 k-points): 49 s on 16 vCPUs (AMD EPYC).", "Our DFT code, r²SCAN DFPT Γ-point phonons, permittivity and Born charges with their ground state (3 atoms, 338 k-points, further k-points of its own for the field's response): 42 s on 4 vCPUs (AMD EPYC).", "pydefect, finite-size charge corrections, 28 runs: 2 to 5 s each on 4 vCPUs, summing to 77 s.", "Its runs, timed or not, include those on the perfect crystal, and the semilocal search for the defect's structures."]}}